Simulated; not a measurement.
{"formula": "Ca3Mn2V3O12", "space_group": "Ia-3d", "property": "electric field gradients and quadrupole couplings", "method": {"name": "r²SCAN+U (U = 1.7 eV on Mn and 1 eV on V)", "program": "dft", "known_error": "In our tests on 74 crystals, none a known magnet or with a U, 83 quadrupole couplings lay typically 10% from the measured ones, but small ones can be far off, and in four salts with nearly degenerate d orbitals Fe's Mössbauer splittings were mostly 1.6 to 3 times too large."}, "notes": ["The gradients are for atoms at rest. Vzz is the tensor's principal value of largest size. A coupling is the size of eQVzz/h, for the isotope's tabulated quadrupole moment Q (Stone, IAEA, INDC(NDS)-0833, 2021).", "The gradients are those of the magnetic state, whose order, uneven filling of the orbitals or slight distortion can give a site a gradient or an asymmetry that the structure's symmetry forbids. Where it makes a site's atoms differ, the largest is given. An NQR line leaves out the hyperfine field of that order, which would split it.", "The remaining notes are on the crystal's structure and ground state.", "r²SCAN+U can choose the wrong magnetic order, or give one to a crystal that really has none."], "caution": "Some of these results are doubtful; see the notes after them.", "structure": {"cell": {"a": 12.525}, "sites": [["Ca", "24c", 0.125, 0, 0.25], ["Mn", "16a", 0, 0, 0], ["V", "24d", 0.375, 0, 0.25], ["O", "96h", 0.0359, 0.0549, 0.6574]], "relaxed_in": "r²SCAN+U (U = 1.7 eV on Mn and 1 eV on V)", "starting_structure": "a guess, made by putting other elements into another crystal's structure, and relaxing or resizing it with learned potentials"}, "values": {"sites": {"Ca": {"Vzz_1e21_V_per_m2": -1.5, "asymmetry": 0.16, "isotope": "43Ca", "quadrupole_coupling_size_MHz": 1.48, "highest_NQR_line_MHz": 0.317}, "Mn": {"Vzz_1e21_V_per_m2": 0.06, "asymmetry": 0.0, "isotope": "55Mn", "quadrupole_coupling_size_MHz": 0.486, "highest_NQR_line_MHz": 0.146}, "V": {"Vzz_1e21_V_per_m2": -1.13, "asymmetry": 0.0, "Vzz_axis": "along ⟨100⟩", "isotope": "51V", "quadrupole_coupling_size_MHz": 1.42, "highest_NQR_line_MHz": 0.305}, "O": {"Vzz_1e21_V_per_m2": 2.76, "asymmetry": 0.37, "isotope": "17O", "quadrupole_coupling_size_MHz": 1.71, "highest_NQR_line_MHz": 0.499}}}, "ground_state": {"method": "r²SCAN+U", "program": "dft", "energy_above_hull_meV_per_atom": 0, "magnetic_order": "ferromagnetic", "kind_of_order_is_decided_in_this_method": false}, "notes_on_the_results": {"notes": ["Among the atoms of V, Vzz lies along 3 different directions.", "By Löwdin's projections, V's d orbitals hold 3.26 electrons, and dxy + dx²−y² − (dxz + dyz)/2 − dz² is +0.18, with z along the axis of Vzz. These counts move charge from anions to cations, so they compare only between sites with like neighbours, and to about 0.03 electron. A positive imbalance makes Vzz more positive, but uneven p orbitals, which aren't counted, often outweigh it.", "At Ca, Mn and O, a coarser mesh of k-points may change the gradient by up to a quarter, or by 0.04 × 10²¹ V/m² where it is small.", "The remaining notes are on the crystal's structure and ground state.", "The magnetic order is undecided, since a search that included doubled cells couldn't be completed, and an order in one may lie lower.", "The V ions lie on a symmetry axis and, by a rough count from the net moment, may have their d level partly filled. Uniform strains that split it led to no clearly lower state, but no run started from a Jahn–Teller distortion that alternates from ion to ion. So r²SCAN+U could have missed a gap that needs such a distortion, or an order of the orbitals or charges.", "The electrons with a U may settle in several states, and this is the lowest that a search found in this cell.", "The ground state's Fermi level lies about 0.2 eV above a gap of about 1.2 eV, with 4 electrons between them for every 80 atoms.", "The crystal comes out as a metal with its U, which suits insulators: a U favours moments, and an order of charges or orbitals that would open a gap can be missed."]}, "run_times": {"this_property": ["r²SCAN+U single point with electric field gradients, 2 runs (80 atoms, spin-polarised): 1.9 min (4×4×4 k-mesh) and 3.5 min (5×5×5 k-mesh) on 16 vCPUs (Intel Xeon).", "r²SCAN+U single point (80 atoms, 5×5×5 k-mesh, spin-polarised): 4.8 min on 16 vCPUs (Intel Xeon).", "Together these used 2.7 vCPU-hours."]}}